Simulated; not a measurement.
{"formula": "Ba2InSnS5", "space_group": "Cmc2_1", "property": "electric field gradients and quadrupole couplings", "method": {"name": "r²SCAN+rVV10", "program": "dft", "known_error": "In our tests on 74 crystals, 83 quadrupole couplings of various elements lay typically 10% from the measured ones, and within 25% four times in five, though small ones can be far off."}, "notes": ["The gradients are for atoms at rest. Vzz is the tensor's principal value of largest size. A coupling is the size of eQVzz/h, for the isotope's tabulated quadrupole moment Q (Stone, IAEA, INDC(NDS)-0833, 2021). A site's number counts its element's sites in the structure's order.", "Spin–orbit coupling is left out, which can move the gradients at and beside In and Sn. In our tests it moved some heavy elements' by next to nothing, and Bi's in Bi₂Se₃ by over half."], "caution": "Some of these results are doubtful; see the notes after them.", "values": {"sites": {"Ba1": {"Vzz_1e21_V_per_m2": 6.36, "asymmetry": 0.72, "isotope": "137Ba", "quadrupole_coupling_size_MHz": 36.3, "highest_NQR_line_MHz": 19.6}, "Ba2": {"Vzz_1e21_V_per_m2": -6.55, "asymmetry": 0.67, "isotope": "137Ba", "quadrupole_coupling_size_MHz": 37.4, "highest_NQR_line_MHz": 20.0}, "In": {"Vzz_1e21_V_per_m2": 7.98, "asymmetry": 0.95, "Vzz_axis": "at 81° to its shortest bond (to S)", "isotope": "115In", "quadrupole_coupling_size_MHz": 149, "highest_NQR_line_MHz": 22.9}, "Sn": {"Vzz_1e21_V_per_m2": -11.0, "asymmetry": 0.81}, "S1": {"Vzz_1e21_V_per_m2": 14.1, "asymmetry": 0.33, "isotope": "33S", "quadrupole_coupling_size_MHz": 23.6, "highest_NQR_line_MHz": 12.0}, "S2": {"Vzz_1e21_V_per_m2": 10.8, "asymmetry": 0.6, "isotope": "33S", "quadrupole_coupling_size_MHz": 18.2, "highest_NQR_line_MHz": 9.61}, "S3": {"Vzz_1e21_V_per_m2": -8.11, "asymmetry": 0.32, "isotope": "33S", "quadrupole_coupling_size_MHz": 13.6, "highest_NQR_line_MHz": 6.92}, "S4": {"Vzz_1e21_V_per_m2": 10.0, "asymmetry": 0.07, "isotope": "33S", "quadrupole_coupling_size_MHz": 16.8, "highest_NQR_line_MHz": 8.4}, "S5": {"Vzz_1e21_V_per_m2": 12.6, "asymmetry": 0.18, "isotope": "33S", "quadrupole_coupling_size_MHz": 21.1, "highest_NQR_line_MHz": 10.6}}}, "structure": {"cell": {"a": 4.364, "b": 17.847, "c": 12.228}, "sites": [["Ba", "4a", 0, 0.1179, 0], ["Ba", "4a", 0, 0.1283, 0.377], ["In", "4a", 0, 0.2194, 0.6618], ["Sn", "4a", 0, 0.4398, 0.2316], ["S", "4a", 0, 0.0485, 0.6392], ["S", "4a", 0, 0.2928, 0.0317], ["S", "4a", 0, 0.31, 0.311], ["S", "4a", 0, 0.3576, 0.6854], ["S", "4a", 0, 0.4997, 0.4095]], "relaxed_in": "r²SCAN+rVV10", "starting_structure": "a calculated one from the Alexandria database"}, "ground_state": {"method": "r²SCAN+rVV10", "program": "dft", "energy_above_hull_meV_per_atom": 77, "magnetic_order": "none"}, "notes_on_the_results": {"notes": ["By Löwdin's projections, In's p orbital along the axis of Vzz holds 0.47 electrons, and the two across it 0.51 each on average. These counts move charge from anions to cations, so they compare only between sites with like neighbours, and to about 0.03 electron. In our tests an imbalance of under 0.2 electron followed the gradient poorly.", "At Ba1, Ba2, Sn, S1, S2, S3, S4 and S5, a coarser mesh of k-points may change the gradient by up to a quarter, or by 0.04 × 10²¹ V/m² where it is small.", "Where the asymmetry is near 1, Vzz's sign and axis say little."]}, "run_times": {"this_property": ["r²SCAN+rVV10 single point with electric field gradients, 2 runs (18 atoms): 25 s (180 k-points) and 41 s (432 k-points) on 16 vCPUs (AMD EPYC).", "r²SCAN+rVV10 single point (18 atoms, 180 k-points): 37 s on 16 vCPUs (AMD EPYC).", "Together these used 27 vCPU-minutes."]}}